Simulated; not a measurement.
{"formula": "Tl3NpSn2Te6", "space_group": "C2/m", "property": "Mössbauer parameters", "of": {"nucleus": "119Sn"}, "method": {"name": "r²SCAN+rVV10", "program": "dft", "known_error": "In our tests its isomer shifts missed 27 measured ones by 0.12 mm/s on average, and its splittings were typically a quarter off, and too large for tin(II)."}, "notes": ["The parameters are for atoms at rest. Velocities are for the γ ray of 23.87 keV. The splitting has the sign of eQVzz, for the excited level's tabulated quadrupole moment Q of −132 mb (Stone, IAEA, INDC(NDS)-0833, 2021).", "The hyperfine field rests on the calculated magnetic order, leaves out its orbital and dipolar parts, and isn't given as a value. At Sb in Pd₂MnSb it was 15% too large (Phys. Rev. C 13, OSTI 7362589).", "The isomer shift is against CaSnO₃ or SnO₂, from the density at the nucleus by a straight line that is fitted to the measured shifts of 27 sites. How well it ranks similar crystals hasn't been tested.", "Spin–orbit coupling is left out, which can move the gradients at and beside Tl, Np, Sn and Te. In our tests it moved some heavy elements' by next to nothing, and Bi's in Bi₂Se₃ by over half.", "The gradients are those of the magnetic state, whose order, uneven filling of the orbitals or slight distortion can give a site a gradient or an asymmetry that the structure's symmetry forbids.", "The remaining notes are on the crystal's structure and ground state.", "A partly filled 5f shell has several states in r²SCAN, and a calculation can end in one that is up to 0.1 eV per atom above the lowest, with another gap and another ranking of the magnetic orders. In our tests, r²SCAN's volumes for metals with moments on uranium, plutonium or americium ran from 6% too small to 15% too large.", "The ground state's moments on neptunium are the spins alone, without the orbital moments that spin–orbit coupling brings. The real moments on neptunium, and their order, may be quite different, and in many such metals they vanish.", "r²SCAN+rVV10 can give a metal moments that are too large, or that the real one lacks, and can choose the wrong order."], "caution": "The crystal's structure or ground state is in some doubt; see the notes after the results.", "structure": {"cell": {"a": 7.766, "b": 13.428, "c": 8.241, "beta": 107.93}, "sites": [["Tl", "2a", 0, 0, 0], ["Tl", "4g", 0, 0.3306, 0], ["Np", "2d", 0, 0.5, 0.5], ["Sn", "4h", 0, 0.1661, 0.5], ["Te", "4i", 0.2469, 0, 0.7199], ["Te", "8j", 0.235, 0.3368, 0.7167]], "relaxed_in": "r²SCAN+rVV10", "starting_structure": "a calculated one from the Alexandria database"}, "values": {"sites": {"Sn": {"isomer_shift_mm_per_s": 3.24, "quadrupole_splitting_mm_per_s": 0.13, "Vzz_1e21_V_per_m2": -1.49, "asymmetry": 0.39, "Vzz_axis": "along c", "contact_hyperfine_field_T": null}}}, "ground_state": {"method": "r²SCAN+rVV10", "program": "dft", "energy_above_hull_meV_per_atom": 34, "magnetic_order": "antiferromagnetic", "kind_of_order_is_decided_in_this_method": false}, "notes_on_the_results": {"notes": ["At Sn the calculation gives a contact hyperfine field of size 6.9 T.", "By Löwdin's projections, Sn's valence shell holds 1.80 s and 1.97 p electrons, of which the p orbital along the axis of Vzz holds 0.66 electrons, and the two across it 0.65 each on average. These counts move charge from anions to cations, so they compare only between sites with like neighbours, and to about 0.03 electron. In our tests an imbalance of under 0.2 electron followed the gradient poorly. In a few test crystals an s electron was worth about +3.6 mm/s of shift, and a p electron −0.4.", "The remaining notes are on the crystal's structure and ground state.", "The magnetic order is undecided, since the orders that were compared may have ended in different structures or states.", "The ground state's Fermi level lies about 0.3 eV below a gap of about 0.3 eV, with 2 holes between them for every 24 atoms. DFT can miss strong correlation in the 5f bands of neptunium, so the real states at the Fermi level may be quite different."]}, "run_times": {"this_property": ["r²SCAN+rVV10 single point with electric field gradients (24 atoms, 252 k-points, spin-polarised): 24 min on 16 vCPUs (Intel Xeon).", "r²SCAN+rVV10 single point with electric field gradients (24 atoms, 135 k-points, spin-polarised): 10 min on 32 vCPUs (Intel Xeon).", "r²SCAN+rVV10 single point (24 atoms, 144 k-points, spin-polarised): 18 min on 16 vCPUs (Intel Xeon).", "Together these used 17 vCPU-hours."]}}